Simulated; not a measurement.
{"series": "HCl*, on the clean faces of conductors", "what_changes": "the face", "about": "These values are gathered from the members' own records, and the series may have further members that aren't given here. A pair of members is compared in the methods that have both. The methods disagree on it if two put it in opposite orders, each by more than any stated margin, and it's otherwise too close to tell if one is within that margin. Signs are counted likewise. A percentage is null where the mean size is within the margin. Agreement between methods doesn't show that they're right.", "quantities": [{"quantity": "the energy of HCl(g) → HCl*, in eV", "methods_and_checks": ["Plane-wave PAW DFT. rev-vdW-DF2 made the structures and vibrations, from starts that learned potentials proposed, and r²SCAN+rVV10, optB88-vdW and RPBE are single points on those structures. optB88-vdW is close kin to rev-vdW-DF2, so their agreement shows little, and RPBE has no dispersion, so it binds large fragments too weakly. A star marks what is adsorbed. Each fragment is alone in its cell on a clean face, where a film that grows is crowded and rough. Energies are electronic, with no zero-point energy unless they say so. Against 9 binding energies of H, O and small molecules on Ru, Rh and Ir, derived from measurements, the mean absolute error was 0.33 eV (29% of the mean size) in rev-vdW-DF2, 0.49 (43%) in r²SCAN+rVV10, 0.33 (29%) in optB88-vdW and 0.29 (25%) in RPBE. In rev-vdW-DF2, all of them were too strong. RPBE's error is mostly that of NH₃ and two alkanes, which it binds too weakly or not at all. In rev-vdW-DF2, 7 differences between them of over 0.2 eV (0.61 on average) were 25% off, and 100% had the right sign. So rev-vdW-DF2 missed our pass mark (0.2 eV and 25%, with differences under 50% off and 85% right in sign). Trends between faces are barely tested. No measured case had a halogen, a precursor or a large ligand, or was on Mo or a compound."], "members": [{"member": "Al₃Sc(111)", "note": "In DFT 1 of its 2 starts didn't stay whole, and the lowest of those became Cl* + H*, so this minimum may be a high and short-lived one, whose energy is no guide to how strongly the face binds it.", "rev-vdW-DF2": -0.36, "r²SCAN+rVV10": -0.39, "optB88-vdW": -0.38, "RPBE": -0.02}, {"member": "Al₃Ta(110)", "rev-vdW-DF2": -0.28, "r²SCAN+rVV10": -0.27, "optB88-vdW": -0.3, "RPBE": -0.05}, {"member": "Al₃Ti(110)", "rev-vdW-DF2": -0.25, "r²SCAN+rVV10": -0.24, "optB88-vdW": -0.27, "RPBE": -0.03}, {"member": "C49-TiSi₂(021)", "rev-vdW-DF2": -0.25, "r²SCAN+rVV10": -0.24, "optB88-vdW": -0.28, "RPBE": -0.01}, {"member": "C54-TiSi₂(111)", "rev-vdW-DF2": -0.23, "r²SCAN+rVV10": -0.23, "optB88-vdW": -0.26, "RPBE": 0.03}, {"member": "Co(0001)", "rev-vdW-DF2": -0.23, "r²SCAN+rVV10": -0.3, "optB88-vdW": -0.25, "RPBE": 0.18}, {"member": "CoAl(110)", "rev-vdW-DF2": -0.26, "r²SCAN+rVV10": -0.26, "optB88-vdW": -0.28, "RPBE": -0.01}, {"member": "CoSi(100)", "rev-vdW-DF2": -0.47, "r²SCAN+rVV10": -0.57, "optB88-vdW": -0.47, "RPBE": -0.04}, {"member": "CoSi₂(110)", "rev-vdW-DF2": -0.28, "r²SCAN+rVV10": -0.34, "optB88-vdW": -0.31, "RPBE": 0.08}, {"member": "CoSi₂(111)", "rev-vdW-DF2": -0.22, "r²SCAN+rVV10": -0.22, "optB88-vdW": -0.25, "RPBE": 0.0}, {"member": "CsCl-type RuSi(110)", "rev-vdW-DF2": -0.25, "r²SCAN+rVV10": -0.33, "optB88-vdW": -0.25, "RPBE": 0.18}, {"member": "Cu(111)", "rev-vdW-DF2": -0.19, "r²SCAN+rVV10": -0.25, "optB88-vdW": -0.22, "RPBE": 0.05}, {"member": "D0₂₃-ZrAl₃(110)", "rev-vdW-DF2": -0.26, "r²SCAN+rVV10": -0.25, "optB88-vdW": -0.29, "RPBE": -0.04}, {"member": "Ir(111)", "rev-vdW-DF2": -0.27, "r²SCAN+rVV10": -0.39, "optB88-vdW": -0.28, "RPBE": 0.22}, {"member": "IrAl(110)", "rev-vdW-DF2": -0.27, "r²SCAN+rVV10": -0.28, "optB88-vdW": -0.3, "RPBE": -0.02}, {"member": "IrSi(011)", "rev-vdW-DF2": -0.34, "r²SCAN+rVV10": -0.39, "optB88-vdW": -0.36, "RPBE": 0.0}, {"member": "MnP-type RhSi(011)", "rev-vdW-DF2": -0.34, "r²SCAN+rVV10": -0.37, "optB88-vdW": -0.37, "RPBE": 0.01}, {"member": "Mo(110)", "note": "In DFT 4 of its 5 starts didn't stay whole, and the lowest of those became Cl* + H*, so this minimum may be a high and short-lived one, whose energy is no guide to how strongly the face binds it.", "rev-vdW-DF2": -0.36, "r²SCAN+rVV10": -0.43, "optB88-vdW": -0.37, "RPBE": 0.06}, {"member": "Mo(321)", "note": "In DFT 3 of its 4 starts didn't stay whole, and the lowest of those became Cl* + H*, so this minimum may be a high and short-lived one, whose energy is no guide to how strongly the face binds it.", "rev-vdW-DF2": -0.41, "r²SCAN+rVV10": -0.52, "optB88-vdW": -0.41, "RPBE": 0.03}, {"member": "Mo₃Si(110)", "rev-vdW-DF2": -0.29, "r²SCAN+rVV10": -0.32, "optB88-vdW": -0.3, "RPBE": 0.12}, {"member": "Mo₅Si₃(110)", "rev-vdW-DF2": -0.24, "r²SCAN+rVV10": -0.24, "optB88-vdW": -0.28, "RPBE": 0.02}, {"member": "NbSi₂(10-12)", "rev-vdW-DF2": -0.23, "r²SCAN+rVV10": -0.23, "optB88-vdW": -0.27, "RPBE": 0.02}, {"member": "Ni(111)", "rev-vdW-DF2": -0.23, "r²SCAN+rVV10": -0.32, "optB88-vdW": -0.26, "RPBE": 0.19}, {"member": "NiAl(110)", "rev-vdW-DF2": -0.23, "r²SCAN+rVV10": -0.24, "optB88-vdW": -0.27, "RPBE": 0.0}, {"member": "NiSi(010)", "rev-vdW-DF2": -0.23, "r²SCAN+rVV10": -0.28, "optB88-vdW": -0.26, "RPBE": 0.13}, {"member": "NiSi(111)", "rev-vdW-DF2": -0.28, "r²SCAN+rVV10": -0.29, "optB88-vdW": -0.31, "RPBE": 0.04}, {"member": "NiSi₂(111)", "rev-vdW-DF2": -0.2, "r²SCAN+rVV10": -0.2, "optB88-vdW": -0.23, "RPBE": 0.01}, {"member": "Ni₂Al₃(10-11)", "note": "In DFT 2 of its 5 starts didn't stay whole, and the lowest of those became Cl* + H*, so this minimum may be a high and short-lived one, whose energy is no guide to how strongly the face binds it.", "rev-vdW-DF2": -0.28, "r²SCAN+rVV10": -0.29, "optB88-vdW": -0.29, "RPBE": -0.01}, {"member": "PtSi(011)", "rev-vdW-DF2": -0.24, "r²SCAN+rVV10": -0.26, "optB88-vdW": -0.28, "RPBE": 0.05}, {"member": "Rh(111)", "rev-vdW-DF2": -0.33, "r²SCAN+rVV10": -0.44, "optB88-vdW": -0.34, "RPBE": 0.16}, {"member": "RhAl(110)", "note": "In DFT 1 of its 5 starts didn't stay whole, and the lowest of those became Cl* + H*, so this minimum may be a high and short-lived one, whose energy is no guide to how strongly the face binds it.", "rev-vdW-DF2": -0.25, "r²SCAN+rVV10": -0.26, "optB88-vdW": -0.28, "RPBE": 0.01}, {"member": "Ru(0001)", "note": "In DFT 2 of its 5 starts didn't stay whole, and the lowest of those became Cl* + H*, so this minimum may be a high and short-lived one, whose energy is no guide to how strongly the face binds it.", "rev-vdW-DF2": -0.36, "r²SCAN+rVV10": -0.47, "optB88-vdW": -0.37, "RPBE": 0.12}, {"member": "RuAl(100)", "rev-vdW-DF2": -0.3, "r²SCAN+rVV10": -0.3, "optB88-vdW": -0.31, "RPBE": -0.05}, {"member": "RuAl(110)", "rev-vdW-DF2": -0.41, "r²SCAN+rVV10": -0.5, "optB88-vdW": -0.42, "RPBE": 0.01}, {"member": "TaSi₂(10-12)", "rev-vdW-DF2": -0.24, "r²SCAN+rVV10": -0.24, "optB88-vdW": -0.28, "RPBE": 0.01}, {"member": "TiSi(210)", "rev-vdW-DF2": -0.47, "r²SCAN+rVV10": -0.51, "optB88-vdW": -0.49, "RPBE": -0.07}, {"member": "Ti₅Si₃(0001)", "note": "It has no spin in r²SCAN+rVV10, which would make the slab a stronger magnet. Its energy includes rev-vdW-DF2's change with spin less the clean slab's, of -0.01 eV. It had the program's warning on its electronic state: unconfirmed state.", "rev-vdW-DF2": -0.48, "r²SCAN+rVV10": -0.53, "optB88-vdW": -0.49, "RPBE": -0.08}, {"member": "W(110)", "rev-vdW-DF2": -0.34, "r²SCAN+rVV10": -0.43, "optB88-vdW": -0.35, "RPBE": 0.07}, {"member": "ZrSi₂(021)", "note": "In DFT 4 of its 5 starts didn't stay whole, and the lowest of those became Cl* + H*, so this minimum may be a high and short-lived one, whose energy is no guide to how strongly the face binds it.", "rev-vdW-DF2": -0.23, "r²SCAN+rVV10": -0.24, "optB88-vdW": -0.25, "RPBE": 0.18}, {"member": "hexagonal MoSi₂(10-11)", "note": "In DFT 1 of its 5 starts didn't stay whole, and the lowest of those became Cl* + H*, so this minimum may be a high and short-lived one, whose energy is no guide to how strongly the face binds it.", "rev-vdW-DF2": -0.26, "r²SCAN+rVV10": -0.26, "optB88-vdW": -0.29, "RPBE": 0.02}, {"member": "tetragonal MoSi₂(110)", "note": "In DFT 2 of its 5 starts didn't stay whole, and the lowest of those became Cl* + H*, so this minimum may be a high and short-lived one, whose energy is no guide to how strongly the face binds it.", "rev-vdW-DF2": -0.51, "r²SCAN+rVV10": -0.55, "optB88-vdW": -0.51, "RPBE": -0.04}, {"member": "tetragonal MoSi₂(112)", "rev-vdW-DF2": -0.27, "r²SCAN+rVV10": -0.29, "optB88-vdW": -0.3, "RPBE": 0.01}, {"member": "tetragonal WSi₂(112)", "rev-vdW-DF2": -0.27, "r²SCAN+rVV10": -0.29, "optB88-vdW": -0.3, "RPBE": 0.02}, {"member": "β-Mo₂N(001)", "note": "In DFT 3 of its 4 starts didn't stay whole, and the lowest of those became Cl* + H*, so this minimum may be a high and short-lived one, whose energy is no guide to how strongly the face binds it.", "rev-vdW-DF2": -0.44, "r²SCAN+rVV10": -0.52, "optB88-vdW": -0.47, "RPBE": 0.04}, {"member": "γ-TiAl(110)", "rev-vdW-DF2": -0.25, "r²SCAN+rVV10": -0.24, "optB88-vdW": -0.27, "RPBE": -0.03}, {"member": "δ-Ni₂Si(100)", "note": "In DFT 1 of its 5 starts didn't stay whole, and the lowest of those became Cl* + H*, so this minimum may be a high and short-lived one, whose energy is no guide to how strongly the face binds it.", "rev-vdW-DF2": -0.49, "r²SCAN+rVV10": -0.6, "optB88-vdW": -0.49, "RPBE": -0.12}, {"member": "η₂-CuAl(001)", "rev-vdW-DF2": -0.33, "r²SCAN+rVV10": -0.34, "optB88-vdW": -0.35, "RPBE": 0.02}, {"member": "θ-CuAl₂(001)", "note": "In DFT 2 of its 5 starts didn't stay whole, and the lowest of those became Cl* + H*, so this minimum may be a high and short-lived one, whose energy is no guide to how strongly the face binds it.", "rev-vdW-DF2": -0.23, "r²SCAN+rVV10": -0.23, "optB88-vdW": -0.26, "RPBE": -0.06}, {"member": "θ-CuAl₂(101)", "rev-vdW-DF2": -0.26, "r²SCAN+rVV10": -0.25, "optB88-vdW": -0.28, "RPBE": 0.02}], "agreement": {"margin": 0.05, "all methods but RPBE": {"on_each_member's_sign": {"agree": 49, "disagree": 0}, "on_each_pair's_order": {"agree": 552, "disagree": 0, "too_close_to_tell": 624}}, "all methods": {"on_each_member's_sign": {"agree": 4, "disagree": 12, "too_close_to_tell": 33}, "on_each_pair's_order": {"agree": 218, "disagree": 225, "too_close_to_tell": 733}}, "r²SCAN+rVV10 against rev-vdW-DF2": {"on_each_member's_sign": {"agree": 49, "disagree": 0}, "on_each_pair's_order": {"agree": 585, "disagree": 0, "too_close_to_tell": 591}, "mean_difference": -0.0355, "mean_absolute_difference_as_percent_of_the_mean_size": 12.7, "mean_absolute_difference_in_changes_between_members_as_percent_of_their_mean_size": 51.7}, "optB88-vdW against rev-vdW-DF2": {"on_each_member's_sign": {"agree": 49, "disagree": 0}, "on_each_pair's_order": {"agree": 590, "disagree": 0, "too_close_to_tell": 586}, "mean_difference": -0.0216, "mean_absolute_difference_as_percent_of_the_mean_size": 7.2, "mean_absolute_difference_in_changes_between_members_as_percent_of_their_mean_size": 14.8}, "RPBE against rev-vdW-DF2": {"on_each_member's_sign": {"agree": 4, "disagree": 12, "too_close_to_tell": 33}, "on_each_pair's_order": {"agree": 262, "disagree": 107, "too_close_to_tell": 807}, "mean_difference": 0.329, "mean_absolute_difference_as_percent_of_the_mean_size": 109.7, "mean_absolute_difference_in_changes_between_members_as_percent_of_their_mean_size": 117.7}}}]}